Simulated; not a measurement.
{"formula": "LaTiSb2", "space_group": "P4/nmm", "property": "magnetic ground state among collinear orders", "method": {"name": "r²SCAN+rVV10", "program": "dft", "known_error": "On metals with no moment on V to Ni or in an f shell in our tests, it told rightly whether a magnet has a net moment or is an antiferromagnet in 4 of 7, gave moments to 7 of 18 that have no magnetic order, and made weak magnets' moments several times too large. Its competing phases and elements may have used any of our builds. Put on one zero, their energies agreed within 0.13 meV per atom in nine of ten, but about one magnetic run in fifty ended in another state."}, "notes": ["The moments are spins alone, and a site's is that within a sphere whose radius is about 0.4 of its atom's shortest bond.", "A label such as Sb2 counts that element's sites, in the structure's order.", "The values with spin–orbit coupling rest on a further run, with no atom moved and the spins started along c. All the others leave it out.", "r²SCAN+rVV10 can give a metal moments that are too large, or that the real one lacks, and can choose the wrong order."], "caution": "Some of these results are doubtful; see the notes after them.", "values": {"magnetic_order": "antiferromagnetic", "kind_of_order_is_decided_in_this_method": false, "net_moment_μB_per_formula_unit": 0.0, "site_moments_μB": {"Ti": [1.0, -1.0], "Sb2": [0.04, -0.04]}, "with_spin_orbit": {"sizes_of_spin_moments_μB": {"Ti": 0.98}}, "without_it_on_the_same_k_points": {"sizes_of_spin_moments_μB": {"Ti": 0.98}}, "list_of_orders": [{"order": "spins opposed in none of the Ti–Ti pairs at 3.05 Å and half at 11.45 Å", "energy_meV_per_magnetic_atom": -1.3}, {"order": "the ground state's order (spins opposed in none of the Ti–Ti pairs at 3.05 Å and all at 11.45 Å)", "energy_meV_per_magnetic_atom": -0.6}, {"order": "parallel spins", "energy_meV_per_magnetic_atom": 0}, {"order": "spins opposed in 1/4 of the Ti–Ti pairs at 3.05 Å and none at 11.45 Å", "energy_meV_per_magnetic_atom": 30}, {"order": "spins opposed in all of the Ti–Ti pairs at 3.05 Å and all at 11.45 Å (0.6 μB on Ti)", "energy_meV_per_magnetic_atom": 110}]}, "structure": {"origin_choice": 2, "cell": {"a": 4.308, "c": 11.454}, "sites": [["La", "2c", 0.25, 0.25, 0.2768], ["Ti", "2a", 0.75, 0.25, 0], ["Sb", "2b", 0.75, 0.25, 0.5], ["Sb", "2c", 0.25, 0.25, 0.8364]], "relaxed_in": "r²SCAN+rVV10", "starting_structure": "a calculated one from the Open Quantum Materials Database"}, "ground_state": {"method": "r²SCAN+rVV10", "program": "dft", "energy_above_hull_meV_per_atom": 84}, "notes_on_the_results": {"notes": ["By their coarse meshes of k-points, the list's energies can be several meV off.", "The magnetic order is undecided, since the lowest states are too close to rank with confidence. One of them has a net moment of 1.2 μB per formula unit, and the values are for another. Spins are parallel out to 10.98 Å, and opposed in all of the Ti–Ti pairs at 11.45 Å and in all at 11.85 Å. The spins form alternating (001) layers, 11.5 Å apart.", "This is the lowest state found from 11 collinear starts. The list's distances and energies, per Ti, are from rougher runs with fewer k-points, on the structure relaxed from parallel spins. With the full k-points, and relaxed only where that promised a gain, this state lies 1.3 meV per Ti below parallel spins. Relaxing this order promised next to no gain, so its structure is the one to which the parallel start relaxed. The order that is lowest in the list ends 0.5 meV per Ti above this one. The list leaves out further states, from +57 up."]}}